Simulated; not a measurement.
{"formula": "K5Ti2F12", "space_group": "P1", "property": "electric field gradients and quadrupole couplings", "method": {"name": "r²SCAN+U (U = 1.4 eV on Ti)", "program": "dft", "known_error": "In our tests on 74 crystals, none a known magnet or with a U, 83 quadrupole couplings lay typically 10% from the measured ones, but small ones can be far off, and in four salts with nearly degenerate d orbitals Fe's Mössbauer splittings were mostly 1.6 to 3 times too large."}, "notes": ["The gradients are for atoms at rest. Vzz is the tensor's principal value of largest size. A coupling is the size of eQVzz/h, for the isotope's tabulated quadrupole moment Q (Stone, IAEA, INDC(NDS)-0833, 2021). A site's number counts its element's sites in the structure's order.", "The gradients are those of the magnetic state, whose order, uneven filling of the orbitals or slight distortion can give a site a gradient or an asymmetry that the structure's symmetry forbids. Where it makes a site's atoms differ, the largest is given. An NQR line leaves out the hyperfine field of that order, which would split it.", "The remaining notes are on the crystal's structure and ground state.", "In our tests on five chlorides and bromides, the gap in r²SCAN with a U was up to 1.5 eV too narrow. We have tested no fluoride, whose gap may be several eV too narrow.", "r²SCAN+U can choose the wrong magnetic order, or give one to a crystal that really has none.", "A U can give moments to a compound with one d electron that really has none, as it does the metal SrVO₃, and VO₂, whose ions really pair."], "caution": "Some of these results are doubtful; see the notes after them.", "values": {"sites": {"K1": {"Vzz_1e21_V_per_m2": -2.25, "asymmetry": 0.7, "isotope": "39K", "quadrupole_coupling_size_MHz": 3.28, "highest_NQR_line_MHz": 1.77}, "K2": {"Vzz_1e21_V_per_m2": 1.36, "asymmetry": 0.33, "isotope": "39K", "quadrupole_coupling_size_MHz": 1.98, "highest_NQR_line_MHz": 1.01}, "K3": {"Vzz_1e21_V_per_m2": 2.62, "asymmetry": 0.47, "isotope": "39K", "quadrupole_coupling_size_MHz": 3.82, "highest_NQR_line_MHz": 1.98}, "K4": {"Vzz_1e21_V_per_m2": 2.98, "asymmetry": 0.4, "isotope": "39K", "quadrupole_coupling_size_MHz": 4.34, "highest_NQR_line_MHz": 2.23}, "K5": {"Vzz_1e21_V_per_m2": 1.99, "asymmetry": 0.83, "isotope": "39K", "quadrupole_coupling_size_MHz": 2.91, "highest_NQR_line_MHz": 1.61}, "Ti1": {"Vzz_1e21_V_per_m2": 1.61, "asymmetry": 0.14, "Vzz_axis": "towards a neighbouring F", "isotope": "49Ti", "quadrupole_coupling_size_MHz": 9.64, "highest_NQR_line_MHz": 2.06}, "Ti2": {"Vzz_1e21_V_per_m2": 7.95, "asymmetry": 0.51, "Vzz_axis": "at 29° to its shortest bond (to F)", "isotope": "49Ti", "quadrupole_coupling_size_MHz": 47.5, "highest_NQR_line_MHz": 9.9}, "F1": {"Vzz_1e21_V_per_m2": 4.68, "asymmetry": 0.04}, "F2": {"Vzz_1e21_V_per_m2": 4.94, "asymmetry": 0.22}, "F3": {"Vzz_1e21_V_per_m2": 4.54, "asymmetry": 0.27}, "F4": {"Vzz_1e21_V_per_m2": 4.83, "asymmetry": 0.15}, "F5": {"Vzz_1e21_V_per_m2": 5.27, "asymmetry": 0.08}, "F6": {"Vzz_1e21_V_per_m2": 3.73, "asymmetry": 0.29}, "F7": {"Vzz_1e21_V_per_m2": 3.9, "asymmetry": 0.43}, "F8": {"Vzz_1e21_V_per_m2": 4.63, "asymmetry": 0.16}, "F9": {"Vzz_1e21_V_per_m2": 4.01, "asymmetry": 0.42}, "F10": {"Vzz_1e21_V_per_m2": 3.96, "asymmetry": 0.19}, "F11": {"Vzz_1e21_V_per_m2": 5.01, "asymmetry": 0.25}, "F12": {"Vzz_1e21_V_per_m2": 4.24, "asymmetry": 0.39}}}, "structure": {"cell": {"a": 5.948, "b": 6.892, "c": 8.619, "alpha": 93.61, "beta": 89.11, "gamma": 106.21}, "sites": [["K", "1a", 0, 0, 0], ["K", "1a", 0.0916, 0.2014, 0.4505], ["K", "1a", 0.2488, 0.5769, 0.1615], ["K", "1a", 0.5457, 0.1891, 0.7278], ["K", "1a", 0.7165, 0.7059, 0.439], ["Ti", "1a", 0.1819, 0.6513, 0.6935], ["Ti", "1a", 0.5529, 0.1123, 0.2286], ["F", "1a", 0.1078, 0.6732, 0.9032], ["F", "1a", 0.1088, 0.8989, 0.667], ["F", "1a", 0.2163, 0.9482, 0.2542], ["F", "1a", 0.237, 0.6184, 0.4797], ["F", "1a", 0.2425, 0.4014, 0.7234], ["F", "1a", 0.4662, 0.1543, 0.0191], ["F", "1a", 0.4765, 0.3648, 0.3032], ["F", "1a", 0.4956, 0.79, 0.7238], ["F", "1a", 0.6406, 0.8581, 0.1738], ["F", "1a", 0.6356, 0.0716, 0.4437], ["F", "1a", 0.8691, 0.5051, 0.6472], ["F", "1a", 0.8902, 0.267, 0.1975]], "relaxed_in": "r²SCAN+U (U = 1.4 eV on Ti)", "starting_structure": "a calculated one from the Alexandria database"}, "ground_state": {"method": "r²SCAN+U", "program": "dft", "energy_above_hull_meV_per_atom": 38, "magnetic_order": "ferromagnetic", "kind_of_order_is_decided_in_this_method": false}, "notes_on_the_results": {"notes": ["Where the asymmetry is near 1, Vzz's sign and axis say little.", "The remaining notes are on the crystal's structure and ground state.", "The magnetic order is undecided, since the lowest states are too close to rank with confidence.", "The electrons with a U may settle in several states, and this is the lowest that a search found in this cell."]}, "run_times": {"this_property": ["r²SCAN+U single point with electric field gradients (19 atoms, 144 k-points, spin-polarised): 1.8 min on 16 vCPUs (Intel Xeon)."]}}